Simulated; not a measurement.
{"formula": "NaCeAu2P2", "space_group": "P-3m1", "property": "orbital make-up of the electronic states", "method": {"name": "r²SCAN, with Löwdin's projections of the states", "program": "our DFT code", "known_error": "In our tests on 61 crystals, our DFT code and VASP agreed within 0.05 eV on a centre and 1 point on a share nine times in ten, but another choice of orbitals often changes a share by 10 to 60% of itself, and typically moves a centre by 0.1 eV, or by 0.3 for an early metal's d and 0.7 for a metal's p."}, "notes": ["Our DFT code projects the states on free atoms' orbitals, made orthogonal by Löwdin's method, and our own script averages over energy, so counts and shares are approximate.", "A shell's centre is the mean energy of the middle 80% of its filled states, over all its element's atoms, and its marks are the means around their 10% and 90% points. Its count includes its share of the bonds, so a formally empty shell has one too.", "Energies are from the Fermi level, and states are counted down to −12 eV, or −17 for Ce 5d and P 3p. A shell may have gaps between its marks, so its centre is a mean and needn't be a level. Weight in a distant band can pull a mark far out, and the centre too.", "Densities of states are of both spins, and are converged to about 5%, except beside narrow peaks and in dips. Those at the Fermi level are averaged over about 0.1 eV, so beside a steep edge they take in its tail.", "The rest of the states lies in shells that aren't named, such as most elements' outer s, or in no orbital, as between the atoms. Most metals' empty p shells aren't projected on, so their neighbours' counts and shares take in part of that weight.", "The d shell of Ce is wide enough to take in part of the neighbours' states, so its weight in the filled states and at the Fermi level can be too high.", "These states are calculated without spin–orbit coupling, which would split Au 5d and Ce 4f.", "The remaining notes are on the crystal's structure and ground state.", "r²SCAN leaves the 4f electron of trivalent Ce at the Fermi level, which can make an insulator a metal. A partly filled 4f shell has several states in r²SCAN, and a calculation can end in one that is up to 0.1 eV per atom above the lowest.", "r²SCAN can give a metal moments that are too large, or that the real one lacks, and can choose the wrong order."], "caution": "The crystal's structure or ground state is in some doubt; see the notes after the results.", "values": {"filled_shells": {"Ce 5d": {"electrons_per_atom": 2.1, "centre_eV": -3.86, "lower_mark_eV": null, "upper_mark_eV": -1.2}, "Ce 4f": {"electrons_per_atom": 1.2, "centre_eV": -0.46, "lower_mark_eV": -2.4, "upper_mark_eV": -0.3}, "Au 5d": {"electrons_per_atom": 9.6, "centre_eV": -5.36, "lower_mark_eV": -6.6, "upper_mark_eV": -3.5}, "P 3p": {"electrons_per_atom": 4.0, "centre_eV": -3.54, "lower_mark_eV": -6.7, "upper_mark_eV": -1.3}}, "states_at_the_fermi_level_per_eV_per_atom": 0.068, "mean_states_per_eV_per_atom_in_ranges_from_the_fermi_level": {"−1.5 to 0 eV": 0.33, "−0.3 to 0 eV": 0.33, "0 to 0.3 eV": 0.1, "0 to 1.5 eV": 0.95}, "shares_at_the_fermi_level_percent": {"Ce 5d": 35, "P 3p": 22, "Ce 4f": 15, "Au 5d": 10, "the rest": 18}, "states_at_the_fermi_level_per_eV_per_atom_of_its_element": {"Ce 5d": 0.14, "Ce 4f": 0.062, "Au 5d": 0.019, "P 3p": 0.045}}, "structure": {"cell": {"a": 4.27, "c": 8.021}, "sites": [["Na", "1a", 0, 0, 0], ["Ce", "1b", 0, 0, 0.5], ["Au", "2d", "1/3", "2/3", 0.2409], ["P", "2d", "1/3", "2/3", 0.7306]], "relaxed_in": "r²SCAN", "starting_structure": "a calculated one, made by putting other elements into a structure from the Materials Project or the Crystallography Open Database and relaxing it with the learned potential PET-OMat"}, "ground_state": {"method": "r²SCAN", "program": "our DFT code", "energy_above_hull_meV_per_atom": 0, "magnetic_order": "ferromagnetic", "kind_of_order_is_decided_in_this_method": false}, "notes_on_the_results": {"notes": ["Part of Ce 5d lies far down, among the s bands, which pull its lower mark down to −9.6 eV, so that isn't given as a value.", "Within 1.5 eV of the Fermi level the density of states, per eV and atom and averaged over about 0.1 eV, is highest (3.50) at the upper end of that range. Within 1.5 eV of the Fermi level it is lowest (0.059) at −0.05 eV.", "The remaining notes are on the crystal's structure and ground state.", "The magnetic order is undecided, since the lowest states are too close to rank with confidence."]}, "run_times": {"this_property": ["Our DFT code, r²SCAN single point with density of states (6 atoms, 500 k-points, 2,592-point k-mesh for the density of states, spin-polarised): 41 s on 16 vCPUs (Intel Xeon)."]}}